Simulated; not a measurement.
{"formula": "YFe3Co2", "space_group": "P6/mmm", "property": "orbital make-up of the electronic states", "method": {"name": "r²SCAN, with Löwdin's projections of the states", "program": "our DFT code", "known_error": "In our tests on 61 crystals, our DFT code and VASP agreed within 0.05 eV on a centre and 1 point on a share nine times in ten, but another choice of orbitals often changes a share by 10 to 60% of itself, and typically moves a centre by 0.1 eV, or by 0.3 for an early metal's d and 0.7 for a metal's p."}, "notes": ["Our DFT code projects the states on free atoms' orbitals, made orthogonal by Löwdin's method, and our own script averages over energy, so counts and shares are approximate.", "A shell's centre is the mean energy of the middle 80% of its filled states, over all its element's atoms, and its marks are the means around their 10% and 90% points. Its count includes its share of the bonds, so a formally empty shell has one too.", "Energies are from the Fermi level, and states are counted down to −12 eV, or −17 for Y 4d. A shell may have gaps between its marks, so its centre is a mean and needn't be a level. Weight in a distant band can pull a mark far out, and the centre too.", "Densities of states are of both spins, and are converged to about 5%, except beside narrow peaks and in dips. Those at the Fermi level are averaged over about 0.1 eV, so beside a steep edge they take in its tail.", "The rest of the states lies in shells that aren't named, such as most elements' outer s, or in no orbital, as between the atoms. Most metals' empty p shells aren't projected on, so their neighbours' counts and shares take in part of that weight.", "The d shell of Y is wide enough to take in part of the neighbours' states, so its weight in the filled states and at the Fermi level can be too high.", "The remaining notes are on the crystal's structure and ground state.", "r²SCAN puts the magnetic metals Cr, Fe and Co too low in energy beside many of their compounds, so one that has been made can seem unstable, most of all where that element is among its competing phases.", "r²SCAN can give a metal moments that are too large, or that the real one lacks, and can choose the wrong order."], "structure": {"cell": {"a": 5.058, "c": 3.93}, "sites": [["Y", "1a", 0, 0, 0], ["Fe", "3g", 0.5, 0, 0.5], ["Co", "2c", "1/3", "2/3", 0]], "relaxed_in": "r²SCAN", "starting_structure": "a calculated one from the Alexandria database"}, "values": {"filled_shells": {"Y 4d": {"electrons_per_atom": 2.3, "centre_eV": -2.6, "lower_mark_eV": -5.1, "upper_mark_eV": -0.6}, "Fe 3d": {"electrons_per_atom": 6.7, "centre_eV": -2.85, "lower_mark_eV": -4.6, "upper_mark_eV": -1.0}, "Co 3d": {"electrons_per_atom": 7.8, "centre_eV": -2.73, "lower_mark_eV": -4.5, "upper_mark_eV": -1.3}}, "states_at_the_fermi_level_per_eV_per_atom": 0.57, "mean_states_per_eV_per_atom_in_ranges_from_the_fermi_level": {"−1.5 to 0 eV": 0.83, "−0.3 to 0 eV": 0.57, "0 to 0.3 eV": 0.77, "0 to 1.5 eV": 0.99}, "shares_at_the_fermi_level_percent": {"Fe 3d": 40, "Co 3d": 28, "Y 4d": 15, "the rest": 17}, "states_at_the_fermi_level_per_eV_per_atom_of_its_element": {"Y 4d": 0.5, "Fe 3d": 0.45, "Co 3d": 0.48}}, "ground_state": {"method": "r²SCAN", "program": "our DFT code", "energy_above_hull_meV_per_atom": 70, "magnetic_order": "ferromagnetic"}, "notes_on_the_results": {"notes": ["Within 1.5 eV of the Fermi level the density of states, per eV and atom and averaged over about 0.1 eV, is highest (1.69) at the lower end of that range. Within 1.5 eV of the Fermi level it is lowest (0.38) at −0.50 eV."]}, "run_times": {"this_property": ["Our DFT code, r²SCAN single point with density of states (6 atoms, 576 k-points, 3,825-point k-mesh for the density of states, spin-polarised): 20 s on 16 vCPUs (AMD EPYC)."]}}